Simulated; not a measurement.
{"formula": "K2RhBr2Cl4", "space_group": "I4/mmm", "property": "electric field gradients and quadrupole couplings", "method": {"name": "r²SCAN+rVV10", "program": "dft", "known_error": "In our tests on 74 crystals, none a known magnet or with a U, 83 quadrupole couplings lay typically 10% from the measured ones, but small ones can be far off, and in four salts with nearly degenerate d orbitals Fe's Mössbauer splittings were mostly 1.6 to 3 times too large."}, "notes": ["The gradients are for atoms at rest. Vzz is the tensor's principal value of largest size. A coupling is the size of eQVzz/h, for the isotope's tabulated quadrupole moment Q (Stone, IAEA, INDC(NDS)-0833, 2021).", "The gradients are those of the magnetic state, whose order, uneven filling of the orbitals or slight distortion can give a site a gradient or an asymmetry that the structure's symmetry forbids. Where it makes a site's atoms differ, the largest is given. An NQR line leaves out the hyperfine field of that order, which would split it.", "The remaining notes are on the crystal's structure and ground state.", "Without a U, r²SCAN+rVV10 can turn an insulating oxide or halide with moments into a metal.", "r²SCAN+rVV10 can give a metal moments that are too large, or that the real one lacks, and can choose the wrong order."], "caution": "Some of these results are doubtful; see the notes after them.", "structure": {"cell": {"a": 7.055, "c": 9.364}, "sites": [["K", "4d", 0, 0.5, 0.25], ["Rh", "2a", 0, 0, 0], ["Br", "4e", 0, 0, 0.2612], ["Cl", "8h", 0.2337, 0.2337, 0]], "relaxed_in": "r²SCAN+rVV10", "starting_structure": "a calculated one from the Alexandria database"}, "values": {"sites": {"K": {"Vzz_1e21_V_per_m2": -0.09, "asymmetry": 0.04, "isotope": "39K", "quadrupole_coupling_size_MHz": 0.126, "highest_NQR_line_MHz": 0.063}, "Rh": {"Vzz_1e21_V_per_m2": 9.14, "asymmetry": 0.02}, "Br": {"Vzz_1e21_V_per_m2": 38.7, "asymmetry": 0.0, "isotope": "79Br", "quadrupole_coupling_size_MHz": 289, "highest_NQR_line_MHz": 144}, "Cl": {"Vzz_1e21_V_per_m2": 19.7, "asymmetry": 0.15, "Vzz_axis": "at right angles to c (towards a neighbouring Rh)", "isotope": "35Cl", "quadrupole_coupling_size_MHz": 38.9, "highest_NQR_line_MHz": 19.5}}}, "ground_state": {"method": "r²SCAN+rVV10", "program": "dft", "energy_above_hull_meV_per_atom": 35, "magnetic_order": "ferromagnetic"}, "notes_on_the_results": {"notes": ["By Löwdin's projections, Cl's p orbital along the axis of Vzz holds 1.59 electrons, and the two across it 1.94 each on average. These counts move charge from anions to cations, so they compare only between sites with like neighbours, and to about 0.03 electron. In our tests such counts followed large changes of a gradient, but not always those of about 10%.", "At K, Rh and Br, a coarser mesh of k-points may change the gradient by up to a quarter, or by 0.04 × 10²¹ V/m² where it is small.", "The remaining notes are on the crystal's structure and ground state.", "The ground state leaves out spin–orbit coupling, which is strong on Rh, and can change or remove the moments, and with them the order and any gap."]}, "run_times": {"this_property": ["r²SCAN+rVV10 single point with electric field gradients, 2 runs (9 atoms, spin-polarised): 72 s (784 k-points) and 90 s (12×12×12 k-mesh) on 16 vCPUs (Intel Xeon).", "r²SCAN+rVV10 single point (9 atoms, 384 k-points, spin-polarised): 18 s on 16 vCPUs (AMD EPYC).", "Together these used 48 vCPU-minutes."]}}